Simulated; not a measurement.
{"formula": "CsAg2TiCl8", "space_group": "P-1", "property": "a calculation that gave no result", "of": {"calculation": "a fit to the energies of spin orders", "settings": {"transition": "Néel"}}, "method": {"name": "a fit to the energies of spin orders, for the crystal as relaxed in r²SCAN+rVV10", "program": "The DFT code for the ground state"}, "notes": ["The remaining notes are on the crystal's structure and ground state.", "r²SCAN+rVV10 can choose the wrong magnetic order, or give one to a crystal that really has none."], "caution": "The crystal's structure or ground state is in some doubt; see the notes after the results.", "structure": {"cell": {"a": 6.276, "b": 6.685, "c": 8.035, "alpha": 74.76, "beta": 84.64, "gamma": 90.33}, "sites": [["Cs", "1a", 0, 0, 0], ["Ag", "2i", 0.4412, 0.4917, 0.2107], ["Ti", "1g", 0, 0.5, 0.5], ["Cl", "2i", 0.0987, 0.5192, 0.7715], ["Cl", "2i", 0.274, 0.7479, 0.365], ["Cl", "2i", 0.2343, 0.2303, 0.4991], ["Cl", "2i", 0.4911, 0.2133, 0.0657]], "relaxed_in": "r²SCAN+rVV10", "starting_structure": "a calculated one from the Alexandria database"}, "ground_state": {"method": "r²SCAN+rVV10", "program": "dft", "energy_above_hull_meV_per_atom": 64, "magnetic_order": "antiferromagnetic"}, "notes_on_the_results": {"notes": ["The calculation in r²SCAN+rVV10 gave no ordering temperature. The couplings were to be fitted to the energies of collinear orders. 14 runs were made, in cells of up to 24 atoms, of which 9 are left out, for moments that changed their sizes or directions. The k-meshes have 36 to 72 points. That leaves too few to fix the couplings, so there are no values. Spins that turn over or change size with their order don't follow a Heisenberg model.", "The remaining notes are on the crystal's structure and ground state.", "In r²SCAN+rVV10, a gap as narrow as this crystal's is often half the real one, or less."]}, "run_times": {"this_calculation": ["r²SCAN+rVV10 single point, 15 runs (spin-polarised): from 14 s to 79 s (both of those: 12 atoms, 72 k-points) on 16 vCPUs (Intel Xeon), summing to 11 min."]}}